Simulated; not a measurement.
{"formula": "CaLaGa3", "space_group": "Cmcm", "property": "optical response and colour of a metal", "method": {"name": "r²SCAN", "program": "dft", "known_error": "In our tests on 21 metals, its reflectance near 633 nm missed the measured one by 4 percentage points in the median, but by 19 to 28 in copper, TiN and AuAl₂, and in an earlier test by 38 in VN."}, "notes": ["The spectrum is that of independent particles, without local fields or spin–orbit coupling. The free electrons' damping isn't calculated, but taken as 0.1 eV. The transitions between bands are smeared by 0.1 eV, and their lifetimes, which would smooth peaks and dips, are left out.", "A reflectance is a flat surface's at normal incidence, and the colour is that of its mirror reflection in daylight. They and ε are means over polarisations. The film is free-standing and has that mean ε, and the sunlight is AM1.5G. The sphere is far smaller than the wavelength, and a value for a range is a mean over photon energy. The dip is the lowest clear local minimum from 390 to 750 nm, and its place is only rough.", "r²SCAN misplaces the f levels of La, so the transitions from or to them are unreliable.", "The lowest plasmon is taken as the first energy at which ε₁ rises through zero with an ε₂ under 2, or under 5 if that zero is sharp. The strongest peak of energy loss can lie far higher. Over 8 eV ε₁ often grazes zero, so the plasmon can be many eV wide, and another zero could have counted. Its energy hasn't been tested against measurement."], "structure": {"cell": {"a": 4.449, "b": 26.17, "c": 4.28}, "sites": [["Ca", "4c", 0, 0.2043, 0.25], ["La", "4c", 0, 0.9283, 0.25], ["Ga", "4c", 0, 0.329, 0.25], ["Ga", "4c", 0, 0.524, 0.25], ["Ga", "4c", 0, 0.6191, 0.25]], "relaxed_in": "r²SCAN", "starting_structure": "a calculated one from the Alexandria database"}, "values": {"unscreened_plasma_energy_of_free_electrons_eV": 2.92, "least_unscreened_plasma_energy_over_polarisations_eV": 1.46, "polarisation_of_plasmon_and_onset": "along c", "lowest_plasmon_eV": 12.69, "interband_onset_eV": null, "reflectance_percent": {"450 nm": 47, "550 nm": 50, "633 nm": 48, "650 nm": 47}, "permittivity_at_633_nm": {"ε1": 5.5, "ε2": 19}, "dip_in_reflectance": {"wavelength_nm": 690, "reflectance_percent": 45}, "interband_ε2": {"0.5 eV": 23, "0.75 eV": 23, "1 eV": 23, "1.25 eV": 21, "1.5 eV": 16, "2 eV": 19, "3 eV": 10, "5 eV": 8.4}, "colour_CIELAB": {"L*": 76, "a*": -1, "b*": 2, "C*": 3}, "sunlight_absorbed_by_an_opaque_piece_percent": 50, "daylight_through_a_10_nm_film_percent": 26, "width_of_hyperbolic_range_eV": 0.0, "absorption_of_a_small_sphere_in_water_um2_per_um3": {"400 to 700 nm": 17, "700 to 1350 nm": 6.4}, "mean_interband_ε2_from_800_to_2500_nm": 21}, "ground_state": {"method": "r²SCAN", "program": "dft", "energy_above_hull_meV_per_atom": 0, "magnetic_order": "none"}, "notes_on_the_results": {"notes": ["The free electrons' plasma energy is 2.92 eV (3.3 along a, 1.5 along b and 3.5 along c). The plasmon is given for light polarised along c, where the crystal conducts best. That polarisation's ε₁ first rises through zero at 0.60 eV, but with an ε₂ of 20 that is too damped to count as a plasmon. The lowest zero that is sharp, or has little loss, is the plasmon at 12.69 eV.", "For light polarised along c, the ε₂ of the transitions between bands is already over 1 at 0.3 eV, the lowest energy that is looked at, so no onset is given. A clear window, in which it stays under 1 just above the plasmon, is looked for only where the plasmon lies under 5 eV.", "At 633 nm, by axis, ε is 5.3 + 11i along a, 6.8 + 21i along b and 4.3 + 24i along c. Depending on the polarisation, it reflects 38% along a, 51% along b and 54% along c, a contrast of 16 points.", "The absorption of a small sphere of it in water has no strong, clear peak between 0.5 and 5 eV, but rises to 58 μm² per μm³ by 5 eV. The sphere's plasmon needs ε₁ near −3.5 and a small ε₂.", "From 2.13 eV to 5.21 eV, ε₁ is negative for one polarisation and positive for another, and that is the widest of several such stretches. But to count as hyperbolic it has to be larger in size than ε₂ in both, and no such range is 0.05 eV wide. Within that stretch it comes nearest at 2.79 eV, where ε is 2.9 + 10i along a, −1.2 + 12i along b and −4.4 + 15i along c."]}, "run_times": {"this_property": ["r²SCAN single point with independent-particle optics (10 atoms, 240 k-points, 166 bands, k·p interpolation between the k-points): 2.9 min on 4 vCPUs (AMD EPYC)."]}}